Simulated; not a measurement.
{"formula": "MnC2O4·2H2O", "space_group": "C2/c", "property": "surface energy and band edges", "of": {"face": "(0 0 1)", "termination": "2 O, with CH2 at 0.56 Å beneath it as cut"}, "method": {"name": "r²SCAN+U+rVV10 (U = 1.7 eV on Mn) on a slab, with HSE06 for the band edges that are marked so", "program": "dft", "known_error": "Magnets with a gap are untested, and on ten faces of other crystals ionisation energies were on average 0.8 eV too low in r²SCAN and 0.4 eV off in HSE06, and up to 1.7 and 1.1 too low. No slab in those tests had a U."}, "notes": ["The slab was started in the crystal's magnetic order, and no other was tried at the face.", "Layers, chains or molecules can stay where the learned potential left them, with forces under the limit, so the outer atoms' moves are unsure.", "The moments are sizes, for each element's outermost atoms, however deep those lie. Each is within a sphere whose radius is about 0.4 of its atom's shortest bond, so a change in that bond at the face changes the value by that alone.", "The cut breaks only hydrogen bonds, 12.8 H···O (1.78 to 1.81 Å) per nm², for the two new faces together.", "With a U, the d or f electrons at a face may have several states, and no other was sought.", "The slab is bare and stoichiometric. A learned potential (PET-OMat) chose its cut and starting positions, from which r²SCAN+U+rVV10 relaxed it, with its middle held. A reconstruction may have been missed.", "The remaining notes are on the crystal's structure and ground state.", "In our tests on oxides of divalent Mn or Ni, the gap in r²SCAN with a U was mostly too narrow, by up to 1.8 eV.", "r²SCAN+U+rVV10 can choose the wrong magnetic order, or give one to a crystal that really has none."], "structure": {"cell": {"a": 11.062, "b": 5.664, "c": 9.366, "beta": 124.23}, "sites": [["Mn", "4e", 0, 0.0549, 0.25], ["H", "8f", 0.1774, 0.1636, 0.1474], ["H", "8f", 0.2236, 0.3822, 0.6508], ["C", "8f", 0.0513, 0.444, 0.8503], ["O", "8f", 0.0884, 0.3589, 0.4245], ["O", "8f", 0.0892, 0.2464, 0.9229], ["O", "8f", 0.1929, 0.0577, 0.2388]], "relaxed_in": "r²SCAN+U+rVV10 (U = 1.7 eV on Mn)", "starting_structure": "a measured one from the Crystallography Open Database", "slab": {"atoms": 156, "thickness_A": 23.2, "surface_cell": {"a": 6.21, "b": 10.14, "gamma": 84.1}}}, "values": {"surface_energy_J_per_m2": 0.32, "ionisation_energy_eV": 6.92, "electron_affinity_eV": 4.36, "ionisation_energy_hse06_eV": 7.7, "electron_affinity_hse06_eV": 3.88, "gap_at_face_eV": 2.56, "tensile_surface_stress_averaged_over_directions_N_per_m": 0.6, "outer_atoms_move_out_from_slab_middle_A": {"O": 0.05}, "moment_within_spheres_of_topmost_atoms_μB": {"Mn": 4.21}, "their_moment_within_spheres_in_the_crystal_μB": {"Mn": 4.28}}, "ground_state": {"method": "r²SCAN+U+rVV10", "program": "dft", "energy_above_hull_meV_per_atom": 49, "magnetic_order": "antiferromagnetic"}, "notes_on_the_results": {"notes": ["Another cut of this face gives 0.32 J/m².", "The remaining notes are on the crystal's structure and ground state.", "Its volume ends 7% smaller than in the measured structure from which it began. The calculation leaves out thermal and zero-point expansion."]}, "run_times": {"this_property": ["The learned potential PET-OMat, first guess at the structure, which DFT may not use (52 atoms): 23 s on 4 vCPUs (AMD EPYC).", "The learned potential PET-OMat, screening and relaxations of candidate slabs, 6 runs: from 8 s (at most 96 atoms) to 13 min (at most 200 atoms, 8 faces) on 16 vCPUs, summing to 26 min.", "r²SCAN+U+rVV10 relaxation in a fixed cell, 12 runs (spin-polarised, cell with vacuum): from 79 s (104 atoms, 6 k-points, 13 steps) to 10 min (260 atoms, 4 k-points, 8 steps) on 16 vCPUs, summing to 36 min.", "r²SCAN+U+rVV10 single point, 23 runs (spin-polarised): from 10 s (52 atoms, 32 k-points) to 4.2 min (156 atoms, 8 k-points, cell with vacuum) on 16 vCPUs, summing to 33 min.", "r²SCAN+U+rVV10 single point with band energies, 7 runs (spin-polarised): from 14 s (52 atoms, 18 k-points, bands at 1 k-point) to 14 min (260 atoms, 4 k-points, bands at 14 k-points, cell with vacuum) on 16 vCPUs (Intel Xeon), summing to 39 min.", "HSE06 single point with band energies (52 atoms, 18 k-points, bands at 1 k-point, spin-polarised): 64 s on 16 vCPUs (AMD EPYC).", "HSE06 single point, 6 runs (4 k-points, spin-polarised, cell with vacuum): from 2.5 min (104 atoms) to 14 min (156 atoms) on 16 vCPUs, summing to 35 min.", "Together these used 45 vCPU-hours.", "These runs were for 6 cuts of its faces together."]}}